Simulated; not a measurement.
{"formula": "Ca2MnIr2", "space_group": "Immm", "property": "relaxed structure and formation energy", "method": {"name": "r²SCAN", "program": "dft", "known_error": "On magnetic metals in our tests, it missed measured formation enthalpies by 0.08 eV per atom and volumes by 2% on average. Its competing phases and elements may have used any of our builds. Put on one zero, their energies agreed within 0.13 meV per atom in nine of ten, but about one magnetic run in fifty ended in another state."}, "notes": ["A learned potential took the relaxation's first steps, and DFT finished it. No distortion of lower symmetry was looked for, except any that an order of spins or orbitals brings, so the crystal may be unstable against one.", "The hull is built from a list of measured and predicted phases of these elements, in the same method. Most of those were relaxed by a learned potential and then loosely by DFT, which in a few left the potential's cell as it was.", "In our tests the cohesive energies of 22 transition metals missed by 0.4 eV per atom on average, and a compound carries its elements' errors in proportion.", "The states at the Fermi level are averaged over about 0.1 eV.", "The formation energy is relative to fcc Ca, antiferromagnetic δ-Mn (lower in r²SCAN than its usual form) and fcc Ir.", "Our list of phases has no other structure of this formula, so none was compared.", "r²SCAN can give a metal moments that are too large, or that the real one lacks, and can choose the wrong order."], "values": {"formation_energy_eV_per_atom": -0.448, "energy_above_hull_meV_per_atom": 0, "cohesive_energy_eV_per_atom": 4.78, "band_gap_eV": 0.0, "states_at_fermi_level_per_eV_per_atom": 0.46, "unenhanced_sommerfeld_coefficient_mJ_per_K2_per_mol_of_atoms": 1.08, "density_g_per_cm3": 8.33, "volume_Å3_per_atom": 20.71, "magnetic_order": "ferrimagnetic", "kind_of_order_is_decided_in_this_method": true, "net_moment_μB_per_formula_unit": 0.4, "dimensions_of_bonding": 3, "is_polar": false, "nearest_neighbours_Å": {"Ir–Ir": 2.55, "Mn–Ir": 2.56, "Ca–Ir": 3.06}, "neighbours": {"Ca": "6 Ir at 3.06 Å, 4 Mn (2 at 3.25 and 2 at 3.44 Å) and 5 Ca (4 at 3.56 and 1 at 3.59 Å)", "Mn": "4 Ir at 2.56 Å and 8 Ca (4 at 3.25 and 4 at 3.44 Å) [distorted icosahedron]", "Ir": "2 Ir at 2.55 and 2.88 Å, 2 Mn at 2.56 Å and 6 Ca at 3.06 Å"}, "lowest_mixture_of_other_formulas": [{"formula": "Ca2MnIr3", "space_group": "R-3m", "share_of_atoms": 0.6, "formation_energy_eV_per_atom": -0.498, "structure_is_from": "Alexandria"}, {"formula": "Ca3Ir", "space_group": "Pnma", "share_of_atoms": 0.267, "formation_energy_eV_per_atom": -0.327, "structure_is_from": "Alexandria"}, {"formula": "Mn3Ir", "space_group": "Pm-3m", "share_of_atoms": 0.133, "formation_energy_eV_per_atom": -0.363, "structure_is_by_analogy": true}], "energy_above_that_mixture_meV_per_atom": -13}, "structure": {"cell": {"a": 4.237, "b": 5.432, "c": 8.996}, "sites": [["Ca", "4i", 0, 0, 0.3006], ["Mn", "2b", 0, 0.5, 0.5], ["Ir", "4g", 0, 0.2648, 0]], "relaxed_in": "r²SCAN", "before_relaxation": {"source": "a calculated one from the Alexandria database", "space_group": "Immm", "cell": {"a": 4.219, "b": 5.438, "c": 9.107}, "sites": [["Ca", "4i", 0, 0, 0.2979], ["Mn", "2b", 0, 0.5, 0.5], ["Ir", "4g", 0, 0.2645, 0]]}}, "notes_on_the_results": {"notes": ["Its bands and formation energy have no values with spin–orbit coupling, since the further runs for that didn't find the crystal's magnetic state again. Those runs have no gap, with the coupling or without it."]}, "run_times": {"relaxation_and_ground_state": ["The learned potential PET-OMat, first guess at the structure, which DFT may not use (5 atoms): 9 s on 4 vCPUs (AMD EPYC).", "r²SCAN single point, 5 runs (spin-polarised): from 9 s (5 atoms, 120 k-points) to 31 s (5 atoms, 864 k-points) on 4 vCPUs (AMD EPYC), summing to 95 s.", "r²SCAN single point, 5 runs (10 atoms, spin-polarised): from 9 s (240 k-points, light settings) to 34 s (432 k-points) on 16 vCPUs (AMD EPYC), summing to 97 s.", "r²SCAN relaxation, 3 runs (spin-polarised): from 12 s (5 atoms, 432 k-points, 6 steps) to 42 s (10 atoms, 432 k-points, 3 steps) on 16 vCPUs (AMD EPYC), summing to 80 s.", "r²SCAN single point with band energies (10 atoms, 432 k-points, bands at 294 k-points, spin-polarised): 50 s on 16 vCPUs (AMD EPYC).", "r²SCAN single point with density of states (10 atoms, 100 k-points, 800-point k-mesh for the density of states, spin-polarised): 20 s on 16 vCPUs (AMD EPYC).", "r²SCAN+SOC single point with density of states (10 atoms, 100 k-points, 800-point k-mesh for the density of states): 85 s on 16 vCPUs (AMD EPYC).", "Together these used 95 vCPU-minutes."]}}